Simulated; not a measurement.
{"formula": "WMoTe3Se", "space_group": "P3m1", "property": "refractive index and optical absorption", "method": {"name": "r²SCAN+rVV10 by independent particles, moved to HSE06's gap, without excitons, local fields, phonons or spin–orbit coupling", "program": "dft", "known_error": "In our test on PbTe, whose gap spin–orbit coupling nearly closes, this method falsely made it a solar cell of 28% efficiency."}, "notes": ["The remaining notes are on the crystal's structure and ground state.", "With spin–orbit coupling a gap in r²SCAN+rVV10 is usually too narrow, so it needn't be nearer the real one than the gap without."], "caution": "Some of these results are doubtful; see the notes after them.", "structure": {"cell": {"a": 3.478, "c": 27.858}, "sites": [["W", "1a", 0, 0, 0], ["W", "1b", "1/3", "2/3", 0.2573], ["Mo", "1a", 0, 0, 0.5001], ["Mo", "1b", "1/3", "2/3", 0.7429], ["Te", "1a", 0, 0, 0.1918], ["Te", "1a", 0, 0, 0.3227], ["Te", "1a", 0, 0, 0.6777], ["Te", "1a", 0, 0, 0.8082], ["Te", "1b", "1/3", "2/3", 0.0655], ["Te", "1b", "1/3", "2/3", 0.9345], ["Se", "1b", "1/3", "2/3", 0.4425], ["Se", "1b", "1/3", "2/3", 0.5577]], "relaxed_in": "r²SCAN+rVV10", "starting_structure": "a calculated one from the Alexandria database"}, "values": {"refractive_index_at_long_wavelengths": 3.87, "electronic_permittivity": 15.0, "refractive_index_at_589_nm": 4.64, "refractive_index_at_589_nm_by_polarisation": {"across c": 4.97, "along c": 3.99}, "birefringence_at_long_wavelengths": 0.798, "birefringence_at_589_nm": 0.975, "abbe_number": null, "onset_of_direct_absorption_at_1_per_μm_eV": 1.31, "onset_above_band_gap_eV": 0.95, "onset_of_direct_absorption_at_10_per_μm_eV": 1.64, "direct_absorption_at_589_nm_per_μm": 31, "efficiency_of_an_ideal_solar_cell_0.5_μm_thick_by_direct_absorption_percent": 3.6}, "ground_state": {"method": "r²SCAN+rVV10", "program": "dft", "energy_above_hull_meV_per_atom": 51, "magnetic_order": "none"}, "notes_on_the_results": {"notes": ["Spin–orbit coupling takes much of HSE06's gap, so this spectrum, which lacks it, may be far from the real one.", "Every transition is moved up by 0.18 eV, which makes the least direct gap 0.36 eV, as in HSE06. That is also its band gap.", "The transition across r²SCAN+rVV10's least direct gap, at K, is forbidden or nearly so: its Kane energy 2|p|²/m is under 0.01 eV. The first transition at that point whose mean Kane energy is 1 eV or more lies 0.96 eV higher.", "Direct absorption that is under 1 per μm, but can still matter in a thick piece, begins at the least direct gap of 0.36 eV.", "Some polarisation reaches 1 per μm at 1.30 eV, and at 1.63 eV all of them do, a spread of 0.33 eV. By axis, it is first reached at 1.30 eV across c and 1.63 eV along c.", "Up to 7 eV, the mean ε₂, smoothed by 0.1 eV, has peaks of 15 at 2.5 eV and 18 at 4.3 eV.", "Light of 589 nm lies above the direct gap, so the index there is the real part of a complex one, which we haven't tested and which can change fast with the wavelength. The mean index doesn't rise from 656 nm to 486, where it is 4.63 and 4.14, so it has no Abbe number.", "Sunlight (AM1.5G) offers 67.6 mA/cm² above the band gap of 0.36 eV, of which a film 500 nm thick on a mirror, with no reflection at its front, absorbs 36.7. With only the radiative loss of a perfect absorber with that gap, a film's efficiency would be 3.6%. That is as uncertain as the absorption near the edge.", "The shift exceeds the gap that it corrects, so the strength of the absorption near the edge is uncertain. Local fields would lower the index and the absorption most for light polarised perpendicular to its layers. In our tests on four layered semiconductors, that index less the one within the layers was 0.2 to 0.6 too high, so a large birefringence may be half the real one, and a small one many times too small or of the wrong sign. If p, d or f levels of W and Te form a band edge, spin–orbit coupling mixes them, which can brighten a weak or forbidden transition, though not one that parity forbids, and can shrink the spread between polarisations.", "Spin–orbit coupling, which is left out, narrows the least direct gap by 0.28 eV, and may move the onsets by as much. A solar cell's efficiency could be far from this one.", "Spin–orbit coupling may invert these bands, which would make this spectrum's edge false.", "The onsets share the error of HSE06's gap. In our tests on 27 semiconductors to which it gave under 1 eV, HSE06 missed the measured gap by 0.2 eV on average.", "The remaining notes are on the crystal's structure and ground state.", "In r²SCAN+rVV10, a gap as narrow as this crystal's is often half the real one, or less."]}, "run_times": {"this_property": ["HSE06 single point with band energies, 2 runs (12 atoms, 64 k-points, bands at 4 k-points): 65 s to 2.0 min each on 16 vCPUs (Intel Xeon).", "HSE06 single point (12 atoms, 64 k-points): 76 s on 16 vCPUs (Intel Xeon).", "r²SCAN+rVV10 single point with independent-particle optics (12 atoms, 144 k-points, 166 bands, k·p interpolation between the k-points): 3.1 min on 4 vCPUs (Intel Xeon).", "r²SCAN+rVV10 single point with independent-particle optics (12 atoms, 144 k-points, 1 k-point for the optics, 36 empty bands): 2.9 min on 4 vCPUs (Intel Xeon).", "Together these used 94 vCPU-minutes."]}}